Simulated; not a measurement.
{"formula": "Rb2AlBr5", "space_group": "I4mm", "property": "spin–orbit splittings at the band edges", "method": {"name": "r²SCAN with spin–orbit coupling", "program": "dft", "known_error": "In our tests on 11 semiconductors with no atom heavier than tellurium, r²SCAN's split-off energies were typically 5% under the measured ones (in Carrier and Wei, arXiv:cond-mat/0403409), while its gaps are usually too narrow, and its spin splittings have had only one test against measurement (Sakano et al., arXiv:1205.3005)."}, "notes": ["The bands, and so the gap, were made self-consistent with spin–orbit coupling, with no atom moved.", "The remaining notes are on the crystal's structure and ground state.", "The gap of a halide in r²SCAN+rVV10 is typically 25 to 35% too narrow, by our tests."], "structure": {"cell": {"a": 7.635, "c": 9.621}, "sites": [["Rb", "4b", 0, 0.5, 0], ["Al", "2a", 0, 0, 0.2027], ["Br", "2a", 0, 0, 0.962], ["Br", "8c", 0.2231, 0.2231, 0.2548]], "relaxed_in": "r²SCAN+rVV10", "starting_structure": "a calculated one from the Alexandria database"}, "values": {"r²SCAN_gap_without_the_coupling_eV": 3.86, "r²SCAN_gap_with_the_coupling_eV": 3.82, "valence_top_at": "Γ", "conduction_bottom_at": "Γ", "valence_spin_splitting_meV": 6, "valence_spin_splitting_coefficient_α_eV_Å": 0.13, "conduction_spin_splitting_meV": 0, "conduction_spin_splitting_coefficient_α_eV_Å": "under 0.05"}, "ground_state": {"method": "r²SCAN+rVV10", "program": "dft", "energy_above_hull_meV_per_atom": 42, "magnetic_order": "none"}, "notes_on_the_results": {"notes": ["Without the coupling, the valence edge at Γ has three levels within 253 meV. With it, the second pair of levels there lies 148 meV lower than the first, and the third 398 meV lower. The closest fit to one threefold level has a split-off energy of 274 meV. That doesn't count as a value, since the fit misses one of the levels by 30 meV.", "Without the coupling, the conduction edge isn't a threefold level that lies clear of the other bands, so it gets no split-off energy.", "Spins at the valence edge: the band's two branches lie 6.4 meV apart. The edge lies 0.033 Å⁻¹ from Γ, where time reversal makes them meet, and under 1 meV higher than the band there. Near Γ they part by 2αk, with a linear coefficient α of 0.13 eV Å across [0 0 1] and next to nothing along it. The spins circle round the point at right angles to k, in Rashba's pattern. Their component along any one axis makes up at most 50% of their squared length, with each direction of k weighted by its splitting squared. Rashba's pattern makes up 100% of the spins' squared length, with the same weights.", "Spins at the conduction edge: the band's two branches lie within 1 meV of each other. Near Γ they have no splitting that is linear in k, or one with a coefficient under 0.05 eV Å. The fit gives about 0.019, which is too small to be resolved here."]}, "run_times": {"this_property": ["r²SCAN single point, 2 runs (8 atoms): 6 s (45 k-points) and 7 s (5×5×5 k-mesh) on 4 vCPUs (Intel Xeon).", "r²SCAN single point with band energies, 2 runs (8 atoms, 45 k-points): 7 s (bands at 3 k-points) and 21 s (bands at 37 k-points) on 4 vCPUs (Intel Xeon).", "r²SCAN+SOC single point with band energies (8 atoms, 45 k-points, with a search for the band edges over many further k-points): 19 s on 16 vCPUs (Intel Xeon).", "Together these used 7.8 vCPU-minutes."]}}